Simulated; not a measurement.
{"formula": "BaLaCuTeSe2", "space_group": "Cmcm", "property": "relaxed structure and formation energy", "method": {"name": "r²SCAN+rVV10", "program": "dft", "known_error": "On compounds with a large volume per atom in our tests, it missed measured formation enthalpies by 0.06 eV per atom and volumes by 1.7% on average. Its competing phases and elements may have used any of our builds. Put on one zero, their energies agreed within 0.13 meV per atom in nine of ten, but about one magnetic run in fifty ended in another state."}, "notes": ["A learned potential took the relaxation's first steps, and DFT finished it. No distortion of lower symmetry was looked for, except any that an order of spins or orbitals brings, so the crystal may be unstable against one.", "The values with spin–orbit coupling rest on a further run, with no atom moved. All the others leave it out.", "The hull is built from a list of measured and predicted phases of these elements, in the same method. Most of those were relaxed by a learned potential and then loosely by DFT, which in a few left the potential's cell as it was.", "In our tests the cohesive energies of 22 transition metals missed by 0.4 eV per atom on average, and a compound carries its elements' errors in proportion.", "Our list of phases has no other structure of this formula, so none was compared.", "r²SCAN+rVV10 puts Cu's and Ag's filled d levels too high, so such a compound's gap is typically 0.6 to 1.1 eV too narrow, and can close."], "caution": "Some of these results are doubtful; see the notes after them.", "structure": {"cell": {"a": 4.337, "b": 14.332, "c": 11.715}, "sites": [["Ba", "4c", 0, 0.2323, 0.25], ["La", "4a", 0, 0, 0], ["Cu", "4c", 0, 0.5278, 0.25], ["Te", "4c", 0, 0.9188, 0.25], ["Se", "8f", 0, 0.3701, 0.5797]], "relaxed_in": "r²SCAN+rVV10", "before_relaxation": {"source": "a calculated one from the Open Quantum Materials Database", "space_group": "Cmcm", "cell": {"a": 4.355, "b": 14.635, "c": 11.743}, "sites": [["Ba", "4c", 0, 0.2306, 0.25], ["La", "4a", 0, 0, 0], ["Cu", "4c", 0, 0.5261, 0.25], ["Te", "4c", 0, 0.9172, 0.25], ["Se", "8f", 0, 0.3724, 0.5795]]}}, "values": {"formation_energy_eV_per_atom": -1.736, "energy_above_hull_meV_per_atom": 27, "cohesive_energy_eV_per_atom": 4.82, "band_gap_eV": 1.24, "gap_is_direct": false, "least_direct_gap_eV": 1.35, "density_g_per_cm3": 5.7, "volume_Å3_per_atom": 30.34, "magnetic_order": "none", "formation_energy_with_spin_orbit_eV_per_atom": -1.733, "band_gap_with_spin_orbit_eV": 1.16, "least_direct_gap_with_spin_orbit_eV": 1.27, "dimensions_of_bonding": 3, "is_polar": false, "nearest_neighbours_Å": {"Cu–Se": 2.47, "Cu–Te": 2.67, "La–Se": 3.01, "Ba–Se": 3.29}, "neighbours": {"Ba": "4 Se at 3.29 Å and 2 Te at 3.44 Å [BaSe₄Te₂ trigonal prism]", "La": "4 Se at 3.01 Å and 2 Te at 3.15 Å [LaSe₄Te₂ octahedron, angles 87 to 93°]", "Cu": "2 Se at 2.47 Å and 2 Te at 2.67 Å [CuSe₂Te₂ tetrahedron]", "Te": "2 Cu at 2.67 Å (108° apart), 2 La at 3.15 Å and 2 Ba at 3.44 Å", "Se": "1 Cu at 2.47 Å, 2 La at 3.01 Å and 2 Ba at 3.29 Å"}, "shortest_distances_of_other_pairs_Å": {"Ba–Cu": 3.65, "La–Cu": 3.67}, "lowest_mixture_of_other_formulas": [{"formula": "BaLaCuSe3", "space_group": "Pnma", "share_of_atoms": 0.5, "formation_energy_eV_per_atom": -1.876, "structure_is_from": "the Materials Project"}, {"formula": "LaCuTeSe", "space_group": "P2_1/c", "share_of_atoms": 0.333, "formation_energy_eV_per_atom": -1.419, "structure_is_from": "OQMD"}, {"formula": "BaTe", "space_group": "Fm-3m", "share_of_atoms": 0.167, "formation_energy_eV_per_atom": -2.114, "structure_is_from": "the Materials Project"}], "energy_above_that_mixture_meV_per_atom": 27}, "notes_on_the_results": {"notes": ["In a separate calculation of its elastic constants at 0 K, a strain lowered the structure's energy, so it came out mechanically unstable. These values are for it undistorted.", "Through its 2 Te and 4 Se, Ba shares faces with 2 Ba, edges with 2 La and 3 Cu, and corners with 8 La and 2 Cu. Through its 2 Te and 4 Se, La shares edges with 2 Ba, 2 La and 4 Cu, and corners with 8 Ba and 2 La (La–Te–La 137°). Through its 2 Te and 2 Se, Cu shares edges with 3 Ba and 4 La, and corners with 2 Ba and 2 Cu (Cu–Te–Cu 108°).", "The formation energy is relative to bcc Ba, double hcp La, fcc Cu, trigonal Te and trigonal Se.", "No moments survive from a start with parallel spins.", "The band gap is indirect, from Γ to the zone-boundary point k = (0, 1, 0). The least direct gap lies at the zone-boundary point k = (0, 1, 0). Here k is in the reciprocal axes of the conventional cell."]}, "run_times": {"relaxation_and_ground_state": ["The learned potential PET-MAD, first guess at the structure, which DFT may not use (12 atoms): 7 s on 4 vCPUs (AMD EPYC).", "r²SCAN+rVV10 single point, 3 runs (12 atoms): from 10 s (24 k-points) to 22 s (108 k-points) on 4 vCPUs (AMD EPYC), summing to 47 s.", "r²SCAN+rVV10 relaxation (12 atoms, 24 k-points, 6 steps): 27 s on 4 vCPUs (AMD EPYC).", "r²SCAN+rVV10 single point with band energies (12 atoms, 24 k-points, bands at 57 k-points): 15 s on 16 vCPUs (AMD EPYC).", "r²SCAN+rVV10 single point with band energies (12 atoms, 24 k-points, bands at 8 k-points): 15 s on 4 vCPUs (AMD EPYC).", "r²SCAN+rVV10+SOC single point with band energies (12 atoms, 24 k-points, bands at 12 k-points): 27 s on 16 vCPUs (AMD EPYC).", "Together these used 18 vCPU-minutes."]}}